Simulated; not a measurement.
{"formula": "AgAuZn6", "space_group": "R-3", "property": "orbital make-up of the electronic states", "method": {"name": "r²SCAN, with Löwdin's projections of the states", "program": "our DFT code", "known_error": "In our tests on 61 crystals, our DFT code and VASP agreed within 0.05 eV on a centre and 1 point on a share nine times in ten, but another choice of orbitals often changes a share by 10 to 60% of itself, and typically moves a centre by 0.1 eV, or by 0.3 for an early metal's d and 0.7 for a metal's p."}, "notes": ["Our DFT code projects the states on free atoms' orbitals, made orthogonal by Löwdin's method, and our own script averages over energy, so counts and shares are approximate.", "A shell's centre is the mean energy of the middle 80% of its filled states, over all its element's atoms, and its marks are the means around their 10% and 90% points. Its count includes its share of the bonds, so a formally empty shell has one too.", "In our tests against measurement (in arXiv:1505.05245 and arXiv:2007.11150), r²SCAN put the d states of Zn and Cd 1.6 to 3.2 eV too high.", "Energies are from the Fermi level, and states are counted down to −12 eV, or −17 for Zn 3d. A shell may have gaps between its marks, so its centre is a mean and needn't be a level. Weight in a distant band can pull a mark far out, and the centre too.", "Densities of states are of both spins, and are converged to about 5%, except beside narrow peaks and in dips. Those at the Fermi level are averaged over about 0.1 eV, so beside a steep edge they take in its tail.", "These states are calculated without spin–orbit coupling, which would split Au 5d."], "caution": "Some of these results are doubtful; see the notes after them.", "structure": {"cell": {"a": 7.371, "c": 7.71}, "sites": [["Ag", "3a", 0, 0, 0], ["Au", "3b", 0, 0, 0.5], ["Zn", "18f", 0.0019, 0.2888, 0.7482]], "relaxed_in": "r²SCAN", "starting_structure": "a calculated one from the Alexandria database"}, "values": {"filled_shells": {"Ag 4d": {"electrons_per_atom": 9.9, "centre_eV": -5.37, "lower_mark_eV": -6.9, "upper_mark_eV": -4.5}, "Au 5d": {"electrons_per_atom": 9.8, "centre_eV": -5.12, "lower_mark_eV": -7.0, "upper_mark_eV": -3.8}, "Zn 3d": {"electrons_per_atom": 10.0, "centre_eV": -7.8, "lower_mark_eV": -8.4, "upper_mark_eV": -7.1}}, "states_at_the_fermi_level_per_eV_per_atom": 0.23, "mean_states_per_eV_per_atom_in_ranges_from_the_fermi_level": {"−1.5 to 0 eV": 0.28, "−0.3 to 0 eV": 0.26, "0 to 0.3 eV": 0.22, "0 to 1.5 eV": 0.19}, "shares_at_the_fermi_level_percent": {"Au 5d": 3, "Zn 3d": 2, "Ag 4d": 2, "the rest": 93}, "states_at_the_fermi_level_per_eV_per_atom_of_its_element": {"Ag 4d": 0.028, "Au 5d": 0.063, "Zn 3d": 0.005}}, "ground_state": {"method": "r²SCAN", "program": "our DFT code", "energy_above_hull_meV_per_atom": 35, "magnetic_order": "none"}, "notes_on_the_results": {"notes": ["Within 1.5 eV of the Fermi level the density of states, per eV and atom and averaged over about 0.1 eV, is highest (0.33) at −1.25 eV. Within 1.5 eV of the Fermi level it is lowest (0.14) at +0.70 eV.", "The rest of the states lies in shells that aren't named, such as most elements' outer s, or in no orbital, as between the atoms. At the Fermi level it is so large that the named shells are a poor description. Most metals' empty p shells aren't projected on, so their neighbours' counts and shares take in part of that weight.", "The remaining notes are on the crystal's structure and ground state.", "The crystal's relaxation began in space group P-1 with 8 atoms in the primitive cell, and ended within 0.03 Å of the higher symmetry of space group R-3.", "Another structure of this formula, one from Alexandria in space group P-6m2, lies 19 meV per atom below the crystal."]}, "run_times": {"this_property": ["Our DFT code, r²SCAN single point with density of states (8 atoms, 7×7×7 k-mesh, 2,548-point k-mesh for the density of states): 75 s on 16 vCPUs (Intel Xeon)."]}}